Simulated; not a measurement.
{"formula": "Ba5Se4S", "space_group": "Immm", "property": "point defect", "of": {"defect": "K on Ba's site", "site": ["Ba", "2a", 0, 0, 0]}, "method": {"name": "DD-RSH-CAM supercell at one k-point, with the atoms held where r²SCAN+rVV10 left them after a search in PBEsol, and corrected for its size", "program": "VASP 6.6.1, with our DFT code for the band gap and the permittivities, and pydefect 0.10.1 for the correction", "known_error": "Four deep acceptors' levels were 0.4 to 1.2 eV deeper than measured."}, "notes": ["This K has no valence electron left to give once the defect's charge is −1, so at +1 the further holes are on the host's atoms. Only the nearest neighbours are listed, so longer bonds may be left out.", "The remaining notes are on the crystal's structure and ground state.", "The gap in r²SCAN+rVV10 is typically 20 to 30% too narrow, by our tests."], "caution": "Some of these results are doubtful; see the notes after them.", "values": {"host_band_gap_eV": 3.49, "stable_charges": [1, -1], "further_charges_may_be_stable": true, "transition_levels": [{"charges": "+1/-1", "above_valence_band_eV": 0.41, "below_conduction_band_eV": 3.08}]}, "structure": {"cell": {"a": 4.64, "b": 6.57, "c": 23.216}, "sites": [["Ba", "2a", 0, 0, 0], ["Ba", "4i", 0, 0, 0.2007], ["Ba", "4i", 0, 0, 0.4036], ["Se", "4j", 0.5, 0, 0.0996], ["Se", "4j", 0.5, 0, 0.3016], ["S", "2d", 0.5, 0, 0.5]], "relaxed_in": "r²SCAN+rVV10", "starting_structure": "a calculated one from the Alexandria database"}, "ground_state": {"method": "r²SCAN+rVV10", "program": "our DFT code", "energy_above_hull_meV_per_atom": 4, "magnetic_order": "none"}, "notes_on_the_results": {"notes": ["Charges from +1 to −1 were calculated, in a supercell of 50 atoms whose images lie 11.4 Å apart. There, at one mean-value k-point, away from Γ, VASP relaxed twelve defect structures with PBEsol, and then, with r²SCAN+rVV10, the best at each charge that the defect held. A relaxation stops, often at its first step in the second functional, once it is predicted to gain under 4 meV more in the first or 8 meV in the second, and that gain is counted. One that runs out of steps may have up to 50 meV left. The size correction (after Kumagai and Oba) uses a static permittivity of 12.1 to 12.5 by axis. Of three sites it is on the one that is lowest at a charge of −1, by 0.07 and 0.07 eV in PBEsol. Its other charges were started only there, and on another site its levels may differ.", "VASP then ran DD-RSH-CAM on three of the defect's structures and on the perfect cell, with the atoms held. Those are the states that were stable in r²SCAN or might become so, and the hybrid hasn't tested any other charge. The valence-band top is the perfect cell's highest level, moved by r²SCAN's step from its k-point to the true top, and the gap of 3.5 eV is DD-RSH-CAM's by our DFT code. DD-RSH-CAM's share of exact exchange falls from 100% at short range to 21% at long range, which is the inverse of the crystal's electronic permittivity, and is half way between at 0.4 Å.", "As the Fermi level rises through the gap, the defect's charge goes from +1 to −1. (+1/−1) lies 0.41 eV above the valence-band top and 3.08 eV below the conduction-band bottom. It takes more than one electron at once, but there the charge 0 lies 0.04 eV higher, so near that a negative U isn't shown.", "Counting from the valence-band top, the study from r²SCAN+rVV10's energies, in HSE06's gap of 2.8 eV, has (0/−1) at 0.34 eV. That puts (0/−1) 2.50 eV below HSE06's conduction-band bottom. That study's energy at a charge of 0 isn't plain r²SCAN's, whose self-interaction tends to spread a carrier. The trapped hole's energy is taken from its orbital, as calculated in the same structure without that carrier.", "At a charge of −1, it has 4 Se at 3.32 Å and 2 S at 3.42 Å, where Ba had 4 Se at 3.28 Å and 2 S at 3.28 Å. At a charge of +1, it has 4 Se at 3.28 to 3.35 Å and 2 S at 3.42 to 3.66 Å, where Ba had 4 Se at 3.28 Å and 2 S at 3.28 Å, and 2 S atoms have moved 1.2 to 1.3 Å off their sites, and two S have formed a bond of 2.14 Å.", "With self-interaction taken out, the study in r²SCAN traps a hole 0.34 eV from the valence-band top, at a charge of 0. Methods can differ by half an eV or more on such a carrier, even on one structure.", "No starting structure put a second hole into the first one's distortion, so a state with two may lie lower than any here, which would deepen its level or add one."]}, "run_times": {"this_property": ["Our DFT code, r²SCAN DFPT permittivity and Born charges with their ground state (10 atoms, 40 k-points, further k-points of its own for the field's response): 21 s on 16 vCPUs (AMD EPYC).", "Our DFT code, RPA@r²SCAN dielectric matrix at one q-point with its ground state (10 atoms, 4 k-points, 1,476 empty bands, 150 eV screening cutoff): 65 s on 16 vCPUs (Intel Xeon).", "Our DFT code, DD-RSH-CAM single point (10 atoms, 25 k-points): 52 s on 16 vCPUs (Intel Xeon).", "Our DFT code, DD-RSH-CAM's screened stand-in single point with band energies (10 atoms, 25 k-points, bands at 4 k-points): 2.1 min on 16 vCPUs (Intel Xeon).", "Our DFT code, r²SCAN single point, 2 runs (10 atoms): 9 s (25 k-points) and 16 s (120 k-points) on 4 vCPUs (AMD EPYC).", "Our DFT code, r²SCAN single point with band energies, 2 runs (10 atoms, 25 k-points): 10 s (bands at 13 k-points) and 20 s (bands at 59 k-points) on 4 vCPUs (AMD EPYC).", "Our DFT code, HSE06 single point with band energies (10 atoms, 25 k-points, bands at 4 k-points): 1.9 min on 16 vCPUs (Intel Xeon).", "Our DFT code, r²SCAN single point with band energies (10 atoms, 64 k-points, bands at 4 k-points): 31 s on 4 vCPUs (Intel Xeon).", "Our DFT code, r²SCAN DFPT Γ-point phonons, permittivity and Born charges with their ground state (10 atoms, 40 k-points, further k-points of its own for the field's response): 61 s on 16 vCPUs (Intel Xeon).", "pydefect, finite-size charge corrections, 19 runs: 1 to 4 s each on 4 vCPUs, summing to 42 s.", "Its runs, timed or not, include those on the perfect crystal, and the semilocal search for the defect's structures."]}}